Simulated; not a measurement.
{"formula": "RhSF", "space_group": "P3m1", "property": "point defect", "of": {"defect": "Br on S's site"}, "method": {"name": "r²SCAN+rVV10 supercell at one k-point, searched from several starting structures in PBEsol, corrected for its size, and set against HSE06's band edges", "program": "VASP 6.6.1, with our DFT code for the band edges and the permittivity, and pydefect 0.10.1 for the correction"}, "notes": ["Charges from +1 to −3 were calculated, in a supercell of 54 atoms whose images lie 9.8 Å apart. There, at one mean-value k-point, away from Γ, VASP relaxed 20 defect structures with PBEsol, and then, with r²SCAN+rVV10, the best at each charge that the defect held. A relaxation stops, often at its first step in the second functional, once it is predicted to gain under 4 meV more in the first or 8 meV in the second, and that gain is counted. One that runs out of steps may have up to 50 meV left. The size correction (after Kumagai and Oba) uses a static permittivity of 5.0 to 17.5 by axis.", "Br₂ and F₂ are taken as no richer than at 1000 K and 1 bar, and all else is at 0 K.", "The remaining notes are on the crystal's structure and ground state.", "In our tests on compounds of Rh, Ir, Pd, Pt or Au with oxygen or a halogen, the gap in r²SCAN+rVV10 was typically 30 to 50% narrower than HSE06's, which may itself be too wide."], "caution": "Some of these results are doubtful; see the notes after them.", "values": {"host_band_gap_eV": 2.05, "stable_charges": [1, 0, -1], "transition_levels": [{"charges": "+1/0", "above_valence_band_eV": 1.33, "below_conduction_band_eV": 0.72, "kind": "electron localised at the defect"}, {"charges": "0/-1", "above_valence_band_eV": null, "below_conduction_band_eV": null}], "formation_energy_with_fermi_level_at_valence_band_top_eV": {"+1": 0.35, "0": 1.67, "-1": 3.53, "-2": 6.28}, "formation_energy_with_fermi_level_in_mid_gap_eV": 1.37, "growth_for_these_energies": {"favours_the_defect": "most", "chemical_potentials_from_elements_at_0_K_eV": {"Br": -1.08, "S": -1.21}, "in_equilibrium_with": ["Br₂ gas at 1000 K and 1 bar", "elemental Rh", "solid RhF₃ from the Materials Project"]}, "unpaired_electrons": {"+1": 0, "0": 1, "-1": 2}, "capture_of_a_carrier": {"charge_before": 0, "captures": "hole", "zero_phonon_line_eV": 1.33, "relaxation_energy_eV": 0.44, "mean_phonon_energy_meV": 25, "huang_rhys_factor": 17.6, "classical_barrier_to_nonradiative_capture_eV": 0.45, "emission_peak_if_radiative_eV": 0.89, "emission_width_at_300_K_eV": 0.37}}, "structure": {"cell": {"a": 3.276, "c": 4.817}, "sites": [["Rh", "1a", 0, 0, 0], ["S", "1b", "1/3", "2/3", 0.2467], ["F", "1c", "2/3", "1/3", 0.7524]], "relaxed_in": "r²SCAN+rVV10", "starting_structure": "a guess, made by putting other elements into another crystal's structure, and relaxing or resizing it with learned potentials"}, "ground_state": {"method": "r²SCAN+rVV10", "program": "our DFT code", "energy_above_hull_meV_per_atom": 0, "magnetic_order": "none"}, "notes_on_the_results": {"notes": ["Aligned by the mean electrostatic potential, HSE06's valence-band top lies 0.64 eV below r²SCAN+rVV10's, and its conduction-band bottom 0.24 eV above r²SCAN+rVV10's, whose gap is 1.17 eV with the supercell's settings. Unless it is said below, a deep level stays put while those edges move, so its depth changes by that edge's shift.", "At the level (+1/0) the electron is localised on a single Rh (one with 1 Br, 3 F and 2 S neighbours). Its energy is taken from the orbital that it fills, in the distorted cell with that orbital empty, since r²SCAN would spread it out, and moves with the conduction-band bottom from r²SCAN to HSE06. The level (0/−1) isn't settled, since if the localised electron comes out too deep, it comes out too near the conduction band. The crossing (+1/−1) doesn't depend on that, and lies 1.59 eV above the valence-band top.", "At a charge of +1, it has 3 Rh at 2.39 Å and 3 F at 2.91 Å, where S had 3 Rh at 2.23 Å and 3 F at 3.08 Å. At a charge of −1, with two unpaired electrons and 71% of the atoms' spin on two Rh, it has 3 Rh at 2.39 to 2.56 Å and 2 F at 2.81 Å, where S had 3 Rh at 2.23 Å, and lies 0.4 Å off the site. At a charge of 0 the defect has the localised electron. 52% of its orbital is on one Rh, with 12% on one Br nearby. The Rh's 3 bonds to F, of 2.12 to 2.26 Å, lengthen by between 0.01 and 0.28 Å, its 2 bonds to S, of 2.24 Å, shorten by 0.02 Å, and its bond to Br, of 2.39 Å, lengthens by 0.14 Å.", "At a charge of 0 the defect can capture a hole from the valence-band top, which frees 1.33 eV. The atoms then move, by 2.5 amu^½ Å in mass-weighted distance, and give 0.44 eV to phonons, so the emission peaks at 0.89 eV. Of that relaxation, 0.09 eV is the correction for the cell's size, mostly for the ions' polarisation beyond it. The motion and its forces are only those within the cell. By the forces that set off that motion, the phonons' mean energy is 25 meV, and so the Huang–Rhys factor is 18. That makes the band 0.25 eV wide at half its height in the cold, and 0.37 eV at 300 K. The two states' parabolas cross 0.45 eV up, which is the classical barrier to capture without light. Any error in HSE06's gap passes into these energies. Stiff modes rule the phonons' mean energy, so the Huang–Rhys factor is a lower bound. In our tests in GaN, this method's emission peaks were 0.15 to 0.9 eV too low.", "These numbers aren't settled, and are only for information. With the Fermi level at the valence-band top, the formation energy came out at 8.58 eV at a charge of −3. Counted from the valence-band top, the runs put the level (0/−1) at 1.86 eV.", "At a charge of −2, where it isn't stable, the last carriers may be the band's own, which only so small a cell holds near the defect. The charge 0 is stable by only 0.27 eV, which is within this method's error, so it may not be stable at all. Each charge's spin was chosen at a k-point that splits degenerate levels, and in PBEsol unless another came close there, so a higher one may be the true one. Only the nearest neighbours are listed, so longer bonds may be left out."], "on_the_method": {"known_error": "Twenty donors' levels were 0.15 eV from measured ones on average, but the seven deeper than 0.1 eV were 0.4 off and the worst 1.4; formation energies were 0.5 eV off for Schottky and Frenkel pairs, nearly all in halides, and a like calculation of neutral oxygen vacancies was 0.8 eV off."}}, "run_times": {"this_property": ["Our DFT code, r²SCAN single point, 2 runs (3 atoms): 3 s (972 k-points) and 4 s (240 k-points) on 4 vCPUs.", "Our DFT code, r²SCAN single point with band energies, 3 runs (3 atoms, 240 k-points): from 3 s (bands at 17 k-points) to 6 s (bands at 193 k-points) on 4 vCPUs (AMD EPYC), summing to 13 s.", "Our DFT code, HSE06 single point with band energies (3 atoms, 384 k-points, bands at 3 k-points): 14 s on 16 vCPUs (Intel Xeon).", "Our DFT code, r²SCAN single point with band energies (3 atoms, 450 k-points, bands at 4 k-points): 7 s on 4 vCPUs (Intel Xeon).", "Our DFT code, r²SCAN DFPT Γ-point phonons, permittivity and Born charges with their ground state (3 atoms, 384 k-points, further k-points of its own for the field's response): 19 s on 4 vCPUs (Intel Xeon).", "pydefect, finite-size charge corrections, 25 runs: 2 to 3 s each on 4 vCPUs (Intel Xeon), summing to 53 s.", "Its runs, timed or not, include those on the perfect crystal, and any on an element, but not those behind its hull of competing phases."]}}